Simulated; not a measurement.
{"material": "amorphous Sb₂₄Ge₇Se₆₉", "family": "selector and phase-change alloys", "design": {"base": "Se", "second": "Ge", "second_percent": 7, "third": "Sb", "third_percent": 24, "fourth": null, "fourth_percent": 0}, "nominal_atomic_percent": {"Ge": 7.0, "Sb": 24.0, "Se": 69.0}, "method": "A learned potential (a NEP) cooled 6 melts of about 100 atoms (starting temperature 1200 K) at 0.7 K/ps, under 0.3 GPa, and another, PET-MAD, annealed them. r²SCAN+rVV10 then relaxed each glass's atoms and volume at 0 K. The melts were cooled under a load, which was chosen to bring six trial glasses near their measured densities. So fast a quench leaves more disorder than a real glass has, and the composition may really crystallise or unmix. VASP then calculated the cells in r²SCAN+rVV10 at one k-point, without spin. A cell counts as relaxed if no force is over 0.15 eV/Å. A learned potential proposes how the ions follow a strain or a field, and directions in which it slides are pinned. That can leave one cell's modulus a fifth too high. The moduli are Voigt's averages, an upper bound. Neighbours are counted within 0.4 Å of the sum of their covalent radii but not across four-membered rings, and their means are over the atoms. The mean bond length averages each kind of bond's median. The formation energy is from the elements' crystals and molecules, whose runs had their own cutoff and k-meshes, with no correction. The electrons' responses are plain r²SCAN's. The spectrum is of independent electrons on a finer mesh, with the empty bands raised by HSE06's shift. Tauc's line is fitted where α is 100,000 to 400,000 per cm. The index is at 1550 nm, from that spectrum alone. The index leaves out the defects' absorption, below the Tauc gap or under 0.25 eV in r²SCAN. A nearly gapless cell's index can be a fifth from the others'.", "check_against_measurements": {"summary": "Against measurements on chalcogenide films and glasses, this method's mean error, and its root-mean-square error in a change, were: density 3% low and 4% (32 cases, and 1 with no value); Young's modulus 14% low and 20% (32 cases); index 7% high and 11% (18 cases); dielectric constant κ 4% high and 24% (8 cases, and 2 with no value); Tauc gap 22% low and 29% (27 cases). Over amorphous materials of all sorts, they were 1% high and 2% for 50 bond lengths, and 1% high and 13% for 53 coordination numbers. Between like materials the Tauc gap did no better than predicting no change. There were too few cases to judge dielectric constant κ. No formation energy or thermal conductivity was compared.", "properties": {"density": {"bar": "met", "least_change_taken_as_resolved": "10%"}, "Young's modulus": {"bar": "missed, with an error in a change of 20%, against a bar of 13% and 44% for predicting no change", "least_change_taken_as_resolved": "22%"}, "refractive index": {"bar": "missed, with an error in a change of 11%, against a bar of 3.5% and 22% for predicting no change", "least_change_taken_as_resolved": "13%"}, "mean bond length": {"bar": "missed, with an error in a change of 2.7% among films, against a bar of 2% and 22% for predicting no change", "least_change_taken_as_resolved": "4%"}, "mean coordination number": {"bar": "missed, with an error in a change of 13% (15% among films), against a bar of 10% and 69% for predicting no change", "least_change_taken_as_resolved": "17%"}}, "failed": {"Tauc gap, between like materials": "an error in a change of 29%, against a bar of 9% and 24% for predicting no change"}}, "remarks": ["Tauc's line is fitted to the cells' mean r²SCAN spectrum of independent electrons, raised by that much, where α is 100,000 to 400,000 cm⁻¹."], "density_g_per_cm3": {"mean": 4.932, "standard_error": 0.027, "cells": 6}, "youngs_modulus_gpa": {"mean": 19.515, "standard_error": 0.913, "cells": 6}, "refractive_index": {"mean": 3.132, "standard_error": 0.03, "cells": 4}, "tauc_gap_ev": {"mean": 1.285, "standard_error": 0.06, "cells": 4}, "mean_coordination": {"mean": 2.45, "standard_error": 0.014, "cells": 6}, "mean_bond_length_angstrom": {"mean": 2.548, "standard_error": 0.003, "cells": 6}, "formation_energy_ev_per_atom": {"mean": -0.137, "standard_error": 0.004, "cells": 6}, "reuss_lower_bound_on_youngs_modulus_gpa": 18.377, "neighbours": {"Ge": {"Se": {"number": 4.0, "median_distance_angstrom": 2.377}}, "Sb": {"Se": {"number": 3.208, "median_distance_angstrom": 2.652}}, "Se": {"Ge": {"number": 0.406, "median_distance_angstrom": 2.377}, "Sb": {"number": 1.116, "median_distance_angstrom": 2.652}, "Se": {"number": 0.507, "median_distance_angstrom": 2.363}}}, "spectrum": {"note": "Near and below the gap it includes the defect states that so fast a quench leaves.", "photon_energy_ev": [0.3, 0.8, 1.3, 1.8, 2.3, 2.8, 3.3, 3.8, 4.3], "epsilon_2": [0.0, 4.895, 1.479, 2.787, 5.779, 8.902, 11.1, 11.776, 11.342]}, "notes_on_the_results": {"remarks": ["Cell 2 gave no response to a field. Its gap in r²SCAN is under 0.25 eV, which is too narrow for a finite field.", "Cell 3 gave no response to a field. Its gap in r²SCAN is under 0.25 eV, which is too narrow for a finite field.", "Cell 4 gave no response to a field. Its ε∞ was very uneven or far too large, as a level in the gap can make it, and is left out.", "HSE06's highest filled and lowest empty levels at Γ, which may be a defect's, lie 1.26, 0.29, 0.19, 0.49 eV apart in the cells. It puts the six levels on each side of the gap 0.41 eV further apart, on average, than r²SCAN does.", "The cells' own indices are 3.209, 3.070, 3.104, 3.143, and those cells' mean density is 4.938 g/cm³."]}, "run_times": ["melt and quench on a learned NEP in LAMMPS, and an anneal on PET-MAD-S 1.6, 6 runs (100 atoms): 974 to 1,531 s each on 4 vCPUs (AMD EPYC).", "r²SCAN+rVV10 relaxation in VASP, 6 runs (100 atoms): 470 to 1,984 s each on 16 vCPUs (AMD EPYC, Intel Xeon).", "r²SCAN response to a field in VASP, 2 runs (100 atoms): 5,634 to 6,899 s each on 16 vCPUs (AMD EPYC).", "r²SCAN+rVV10 force constants in VASP, 2 runs (100 atoms): 809 to 1,154 s each on 16 vCPUs (AMD EPYC).", "r²SCAN+rVV10 elastic constants in VASP, 6 runs (100 atoms): 1,046 to 2,814 s each on 16 vCPUs (AMD EPYC).", "HSE06 levels in VASP, 4 runs (100 atoms): 200 to 427 s each on 16 vCPUs (AMD EPYC, Intel Xeon).", "r²SCAN optical spectrum in VASP, 4 runs (100 atoms): 544 to 1,083 s each on 16 vCPUs (AMD EPYC).", "r²SCAN response to a field in VASP, with no result, 2 runs: 104 to 118 s each on 16 vCPUs (AMD EPYC)."]}